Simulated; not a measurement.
{"material": "amorphous Hf₀.₆Ga₀.₄O₁.₅₄N₀.₁₇ on GaN", "family": "amorphous insulators on GaN and silicon carbide", "design": {"channel": "GaN", "host": "Hf", "guest": "Ga", "share": 0.4, "nitrogen": 0.1}, "what": "one periodic stack of amorphous Hf₀.₆Ga₀.₄O₁.₅₄N₀.₁₇ and GaN(0001), with two interfaces", "formula": "Ga136Hf24H18N128O69", "method": "Quenched from the melt with the learned potential PET-MAD, and partly relaxed in r²SCAN with the channel's inner planes held. The barriers use this stack's line-up, HSE06 edges for the channel, and dielectric-dependent PBE0 edges for the vibrating glass. The channel is two mirrored halves, whose backs are capped with hydrogen and face each other across a gap.", "check_against_measurements": {"summary": "Barriers for holes were compared with 18 photoemission values from three groups, mostly of simple oxides on GaN. A change of insulator within one group's values was 0.63 eV off, against 1.03 eV for predicting no change, but among the metal oxides alone it was hardly better than predicting no change. Barriers for electrons failed the same check (1.6 eV off, no better than no change), and oxynitrides, the interface's own dipole and the other properties are unchecked.", "properties": {"barrier for holes": {"bar": "missed, with an error in a change of 0.63 eV, where 0.5 was allowed and predicting no change gives 1.03", "least_change_taken_as_resolved": "0.65 eV"}}, "failed": {"barrier for electrons": "an error in a change of 1.63 eV, against a bar of 0.50 and 1.60 for predicting no change"}}, "known_limit": "Against 12 measured cases on GaN and SiC, ten of this method's conduction edges were within about 0.8 eV, as often high as low. MgO's was about 3 eV too low, and that of an oxide of Al and Ti 1.5 eV too high. So a change in the barrier for electrons between insulators was no better than predicting none.", "caveats": ["By our own rule, a cell is partly crystallised if its cations' strongest Bragg peak is over half a perfect crystal's. Glassy ones have 0.15 to 0.4 of it, and some lie between.", "The hybrid's gaps of these glasses can miss those of real films by about 2 eV either way. Silica's is 9.9 eV against a measured 8.9 (Afanas'ev and Stesmans, 2000), and MgO's barriers on GaN are 2.3 eV for holes and 0.1 for electrons, against a measured 1.2 and 2.8 (Supardan and colleagues, 2019)."], "against_photoemission": "This very pair wasn't compared. In the check's HfO₂ on GaN, the barrier for holes is 0.31 eV above the median of 2 series of measurements (whose values span 1.3 eV). Nitrogen moves the valence edge, and this design may miss by another amount.", "quench_ps": 14.1, "partly_crystallised": false, "strongest_bragg_peak_of_the_cations": 0.323, "barriers_ev": {"electrons": 1.616, "holes": 0.27}, "r2scan_gap_at_one_k_point_ev": 1.862, "largest_force_left_ev_angstrom": 0.127, "structure_from_learned_potential": {"lattice_angstrom": [[9.567, 5.524, 0.0], [-9.567, 5.524, 0.0], [0.0, 0.0, 44.875]], "sites_fractional": [["Ga", 0.0044, 0.5042, 0.6249], ["Ga", 0.1664, 0.8366, 0.626], ["Ga", 0.998, 0.0026, 0.6259], ["Ga", 0.1699, 0.3372, 0.6257], ["Ga", 0.345, 0.6723, 0.6232], ["Ga", 0.3321, 0.1693, 0.6271], ["Ga", 0.5017, 0.5051, 0.6185], ["Ga", 0.6739, 0.8448, 0.6254], ["Ga", 0.4993, 0.0015, 0.6251], ["Ga", 0.6697, 0.3365, 0.6246], ["Ga", 0.8379, 0.6724, 0.6263], ["Ga", 0.8377, 0.1723, 0.6271], ["N", 0.1736, 0.6702, 0.6117], ["N", 0.3335, 0.0053, 0.6111], ["N", 0.1671, 0.1688, 0.6122], ["N", 0.3338, 0.5001, 0.6093], ["N", 0.507, 0.8408, 0.6096], ["N", 0.5016, 0.3363, 0.6113], ["N", 0.6704, 0.6729, 0.6122], ["N", 0.838, 0.0085, 0.6103], ["N", 0.6695, 0.1701, 0.6118], ["N", 0.8355, 0.5049, 0.6112], ["N", 0.9997, 0.8368, 0.6108], ["N", 0.0039, 0.3372, 0.6112], ["Ga", 0.1674, 0.6674, 0.5676], ["Ga", 0.3332, 0.0005, 0.5678], ["Ga", 0.1666, 0.1666, 0.568], ["Ga", 0.3315, 0.4995, 0.566], ["Ga", 0.5013, 0.8349, 0.5668], ["Ga", 0.4997, 0.3317, 0.5668], ["Ga", 0.6692, 0.6695, 0.567], ["Ga", 0.8346, 0.0019, 0.5674], ["Ga", 0.6675, 0.1664, 0.5678], ["Ga", 0.8338, 0.5008, 0.5675], ["Ga", 0.0004, 0.8343, 0.5676], ["Ga", 1.0, 0.3331, 0.5677], ["N", 0.0, 0.5, 0.5531], ["N", 0.1667, 0.8333, 0.5531], ["N", 0.0, 0.0, 0.5531], ["N", 0.1667, 0.3333, 0.5531], ["N", 0.3333, 0.6667, 0.5531], ["N", 0.3333, 0.1667, 0.5531], ["N", 0.5, 0.5, 0.5531], ["N", 0.6667, 0.8333, 0.5531], ["N", 0.5, 0.0, 0.5531], ["N", 0.6667, 0.3333, 0.5531], ["N", 0.8333, 0.6667, 0.5531], ["N", 0.8333, 0.1667, 0.5531], ["Ga", 0.0, 0.5, 0.5095], ["Ga", 0.1667, 0.8333, 0.5095], ["Ga", 0.0, 0.0, 0.5095], ["Ga", 0.1667, 0.3333, 0.5095], ["Ga", 0.3333, 0.6667, 0.5095], ["Ga", 0.3333, 0.1667, 0.5095], ["Ga", 0.5, 0.5, 0.5095], ["Ga", 0.6667, 0.8333, 0.5095], ["Ga", 0.5, 0.0, 0.5095], ["Ga", 0.6667, 0.3333, 0.5095], ["Ga", 0.8333, 0.6667, 0.5095], ["Ga", 0.8333, 0.1667, 0.5095], ["N", 0.1667, 0.6667, 0.4952], ["N", 0.3333, 1.0, 0.4952], ["N", 0.1667, 0.1667, 0.4952], ["N", 0.3333, 0.5, 0.4952], ["N", 0.5, 0.8333, 0.4952], ["N", 0.5, 0.3333, 0.4952], ["N", 0.6667, 0.6667, 0.4952], ["N", 0.8333, 1.0, 0.4952], ["N", 0.6667, 0.1667, 0.4952], ["N", 0.8333, 0.5, 0.4952], ["N", 0.0, 0.8333, 0.4952], ["N", 1.0, 0.3333, 0.4952], ["Ga", 0.1667, 0.6667, 0.4516], ["Ga", 0.3333, 1.0, 0.4516], ["Ga", 0.1667, 0.1667, 0.4516], ["Ga", 0.3333, 0.5, 0.4516], ["Ga", 0.5, 0.8333, 0.4516], ["Ga", 0.5, 0.3333, 0.4516], ["Ga", 0.6667, 0.6667, 0.4516], ["Ga", 0.8333, 1.0, 0.4516], ["Ga", 0.6667, 0.1667, 0.4516], ["Ga", 0.8333, 0.5, 0.4516], ["Ga", 0.0, 0.8333, 0.4516], ["Ga", 1.0, 0.3333, 0.4516], ["N", 0.0, 0.5, 0.4373], ["N", 0.1667, 0.8333, 0.4373], ["N", 0.0, 0.0, 0.4373], ["N", 0.1667, 0.3333, 0.4373], ["N", 0.3333, 0.6667, 0.4373], ["N", 0.3333, 0.1667, 0.4373], ["N", 0.5, 0.5, 0.4373], ["N", 0.6667, 0.8333, 0.4373], ["N", 0.5, 0.0, 0.4373], ["N", 0.6667, 0.3333, 0.4373], ["N", 0.8333, 0.6667, 0.4373], ["N", 0.8333, 0.1667, 0.4373], ["Ga", 0.0, 0.5, 0.3937], ["Ga", 0.1667, 0.8333, 0.3937], ["Ga", 0.0, 0.0, 0.3937], ["Ga", 0.1667, 0.3333, 0.3937], ["Ga", 0.3333, 0.6667, 0.3937], ["Ga", 0.3333, 0.1667, 0.3937], ["Ga", 0.5, 0.5, 0.3937], ["Ga", 0.6667, 0.8333, 0.3937], ["Ga", 0.5, 0.0, 0.3937], ["Ga", 0.6667, 0.3333, 0.3937], ["Ga", 0.8333, 0.6667, 0.3937], ["Ga", 0.8333, 0.1667, 0.3937], ["N", 0.1667, 0.6667, 0.3795], ["N", 0.3333, 1.0, 0.3795], ["N", 0.1667, 0.1667, 0.3795], ["N", 0.3333, 0.5, 0.3795], ["N", 0.5, 0.8333, 0.3795], ["N", 0.5, 0.3333, 0.3795], ["N", 0.6667, 0.6667, 0.3795], ["N", 0.8333, 1.0, 0.3795], ["N", 0.6667, 0.1667, 0.3795], ["N", 0.8333, 0.5, 0.3795], ["N", 0.0, 0.8333, 0.3795], ["N", 1.0, 0.3333, 0.3795], ["H", 0.3333, 1.0, 0.3567], ["H", 0.1667, 0.1667, 0.3567], ["H", 0.3333, 0.5, 0.3567], ["H", 0.5, 0.8333, 0.3567], ["H", 0.6667, 0.6667, 0.3567], ["H", 0.6667, 0.1667, 0.3567], ["H", 0.8333, 0.5, 0.3567], ["H", 0.0, 0.8333, 0.3567], ["H", 1.0, 0.3333, 0.3567], ["Ga", 0.9993, 0.4979, 0.9991], ["Ga", 0.161, 0.8295, 0.9986], ["Ga", 0.9965, 0.0011, 0.9972], ["Ga", 0.1648, 0.3307, 0.0036], ["Ga", 0.3325, 0.6629, 0.9969], ["Ga", 0.3285, 0.1622, 0.9998], ["Ga", 0.4968, 0.4909, 0.0031], ["Ga", 0.6625, 0.829, 0.0019], ["Ga", 0.494, 0.9959, 0.0002], ["Ga", 0.6652, 0.3296, 0.0034], ["Ga", 0.8302, 0.6624, 0.0003], ["Ga", 0.8295, 0.1641, 0.0008], ["N", 0.1675, 0.6651, 0.0127], ["N", 0.3271, 0.9939, 0.014], ["N", 0.1616, 0.1615, 0.0149], ["N", 0.3329, 0.5001, 0.0147], ["N", 0.4945, 0.8285, 0.0136], ["N", 0.4958, 0.3249, 0.0157], ["N", 0.6649, 0.6619, 0.0151], ["N", 0.83, 0.9975, 0.014], ["N", 0.6627, 0.1608, 0.015], ["N", 0.8347, 0.4994, 0.0145], ["N", 0.9954, 0.8328, 0.013], ["N", 0.9947, 0.3318, 0.0149], ["Ga", 0.1674, 0.6668, 0.0569], ["Ga", 0.3323, 0.999, 0.0575], ["Ga", 0.1659, 0.165, 0.058], ["Ga", 0.3335, 0.5012, 0.0582], ["Ga", 0.4986, 0.8323, 0.0575], ["Ga", 0.4987, 0.3315, 0.0587], ["Ga", 0.6671, 0.6663, 0.0584], ["Ga", 0.8339, 0.9999, 0.0577], ["Ga", 0.6662, 0.1651, 0.0583], ["Ga", 0.8346, 0.5007, 0.0581], ["Ga", 0.9999, 0.834, 0.0571], ["Ga", 0.9987, 0.3334, 0.0582], ["N", 0.0, 0.5, 0.0721], ["N", 0.1667, 0.8333, 0.0721], ["N", 0.0, 0.0, 0.0721], ["N", 0.1667, 0.3333, 0.0721], ["N", 0.3333, 0.6667, 0.0721], ["N", 0.3333, 0.1667, 0.0721], ["N", 0.5, 0.5, 0.0721], ["N", 0.6667, 0.8333, 0.0721], ["N", 0.5, 0.0, 0.0721], ["N", 0.6667, 0.3333, 0.0721], ["N", 0.8333, 0.6667, 0.0721], ["N", 0.8333, 0.1667, 0.0721], ["Ga", 0.0, 0.5, 0.1157], ["Ga", 0.1667, 0.8333, 0.1157], ["Ga", 0.0, 0.0, 0.1157], ["Ga", 0.1667, 0.3333, 0.1157], ["Ga", 0.3333, 0.6667, 0.1157], ["Ga", 0.3333, 0.1667, 0.1157], ["Ga", 0.5, 0.5, 0.1157], ["Ga", 0.6667, 0.8333, 0.1157], ["Ga", 0.5, 0.0, 0.1157], ["Ga", 0.6667, 0.3333, 0.1157], ["Ga", 0.8333, 0.6667, 0.1157], ["Ga", 0.8333, 0.1667, 0.1157], ["N", 0.1667, 0.6667, 0.13], ["N", 0.3333, 1.0, 0.13], ["N", 0.1667, 0.1667, 0.13], ["N", 0.3333, 0.5, 0.13], ["N", 0.5, 0.8333, 0.13], ["N", 0.5, 0.3333, 0.13], ["N", 0.6667, 0.6667, 0.13], ["N", 0.8333, 1.0, 0.13], ["N", 0.6667, 0.1667, 0.13], ["N", 0.8333, 0.5, 0.13], ["N", 0.0, 0.8333, 0.13], ["N", 1.0, 0.3333, 0.13], ["Ga", 0.1667, 0.6667, 0.1736], ["Ga", 0.3333, 1.0, 0.1736], ["Ga", 0.1667, 0.1667, 0.1736], ["Ga", 0.3333, 0.5, 0.1736], ["Ga", 0.5, 0.8333, 0.1736], ["Ga", 0.5, 0.3333, 0.1736], ["Ga", 0.6667, 0.6667, 0.1736], ["Ga", 0.8333, 1.0, 0.1736], ["Ga", 0.6667, 0.1667, 0.1736], ["Ga", 0.8333, 0.5, 0.1736], ["Ga", 0.0, 0.8333, 0.1736], ["Ga", 1.0, 0.3333, 0.1736], ["N", 0.0, 0.5, 0.1879], ["N", 0.1667, 0.8333, 0.1879], ["N", 0.0, 0.0, 0.1879], ["N", 0.1667, 0.3333, 0.1879], ["N", 0.3333, 0.6667, 0.1879], ["N", 0.3333, 0.1667, 0.1879], ["N", 0.5, 0.5, 0.1879], ["N", 0.6667, 0.8333, 0.1879], ["N", 0.5, 0.0, 0.1879], ["N", 0.6667, 0.3333, 0.1879], ["N", 0.8333, 0.6667, 0.1879], ["N", 0.8333, 0.1667, 0.1879], ["Ga", 0.0, 0.5, 0.2315], ["Ga", 0.1667, 0.8333, 0.2315], ["Ga", 0.0, 0.0, 0.2315], ["Ga", 0.1667, 0.3333, 0.2315], ["Ga", 0.3333, 0.6667, 0.2315], ["Ga", 0.3333, 0.1667, 0.2315], ["Ga", 0.5, 0.5, 0.2315], ["Ga", 0.6667, 0.8333, 0.2315], ["Ga", 0.5, 0.0, 0.2315], ["Ga", 0.6667, 0.3333, 0.2315], ["Ga", 0.8333, 0.6667, 0.2315], ["Ga", 0.8333, 0.1667, 0.2315], ["N", 0.1667, 0.6667, 0.2458], ["N", 0.3333, 1.0, 0.2458], ["N", 0.1667, 0.1667, 0.2458], ["N", 0.3333, 0.5, 0.2458], ["N", 0.5, 0.8333, 0.2458], ["N", 0.5, 0.3333, 0.2458], ["N", 0.6667, 0.6667, 0.2458], ["N", 0.8333, 1.0, 0.2458], ["N", 0.6667, 0.1667, 0.2458], ["N", 0.8333, 0.5, 0.2458], ["N", 0.0, 0.8333, 0.2458], ["N", 1.0, 0.3333, 0.2458], ["H", 0.3333, 1.0, 0.2685], ["H", 0.1667, 0.1667, 0.2685], ["H", 0.3333, 0.5, 0.2685], ["H", 0.5, 0.8333, 0.2685], ["H", 0.6667, 0.6667, 0.2685], ["H", 0.6667, 0.1667, 0.2685], ["H", 0.8333, 0.5, 0.2685], ["H", 0.0, 0.8333, 0.2685], ["H", 1.0, 0.3333, 0.2685], ["Hf", 0.8144, 0.1005, 0.794], ["O", 0.7098, 0.9361, 0.836], ["O", 0.5006, 0.0041, 0.9591], ["O", 0.2791, 0.3214, 0.7509], ["Ga", 0.6327, 0.4878, 0.815], ["Hf", 0.5437, 0.1646, 0.8073], ["O", 0.9307, 0.1148, 0.8673], ["O", 0.3038, 0.9584, 0.9096], ["Hf", 0.1959, 0.0886, 0.8155], ["O", 0.8409, 0.1457, 0.7509], ["O", 0.7856, 0.901, 0.8973], ["O", 0.9112, 0.4305, 0.8567], ["O", 0.3488, 0.1963, 0.6681], ["O", 0.6276, 0.1672, 0.7229], ["Ga", 0.1599, 0.313, 0.7822], ["O", 0.5475, 0.3586, 0.7836], ["O", 0.1916, 0.3654, 0.6668], ["O", 0.5827, 0.6165, 0.8203], ["N", 0.1456, 0.8268, 0.6672], ["Hf", 0.8084, 0.8175, 0.9339], ["O", 0.0217, 0.5185, 0.957], ["O", 0.135, 0.8201, 0.9571], ["O", 0.3638, 0.9759, 0.7185], ["O", 0.9463, 0.2727, 0.8216], ["O", 0.6505, 0.7987, 0.9608], ["O", 0.7594, 0.2768, 0.7882], ["O", 0.9328, 0.7749, 0.7778], ["Ga", 0.976, 0.7457, 0.8166], ["N", 0.4846, 0.9861, 0.6672], ["Ga", 0.3031, 0.8583, 0.6854], ["Hf", 0.0058, 0.3207, 0.8681], ["O", 0.0667, 0.3339, 0.913], ["O", 0.039, 0.2037, 0.7093], ["N", 0.339, 0.6488, 0.9509], ["Hf", 0.6612, 0.1641, 0.9357], ["O", 0.4367, 0.0696, 0.7695], ["O", 0.9762, 0.988, 0.6674], ["Ga", 0.1617, 0.4841, 0.94], ["O", 0.2377, 0.2822, 0.8157], ["O", 0.1529, 0.6636, 0.9032], ["O", 0.8179, 0.5129, 0.9067], ["O", 0.6246, 0.6238, 0.9168], ["O", 0.7547, 0.89, 0.7816], ["Hf", 0.011, 0.859, 0.6932], ["Ga", 0.6947, 0.8096, 0.7434], ["Ga", 0.3309, 0.5662, 0.6929], ["O", 0.5877, 0.9866, 0.9105], ["N", 0.1256, 0.4714, 0.7801], ["Ga", 0.9772, 0.9541, 0.7635], ["O", 0.6645, 0.3371, 0.667], ["O", 0.3627, 0.7501, 0.7073], ["O", 0.1487, 0.3343, 0.9633], ["N", 0.9792, 0.0072, 0.9539], ["O", 0.8636, 0.1866, 0.6685], ["O", 0.6758, 0.3308, 0.9624], ["Hf", 0.5795, 0.7826, 0.8092], ["O", 0.9072, 0.3965, 0.7182], ["Hf", 0.5016, 0.426, 0.7448], ["Hf", 0.8299, 0.4996, 0.6899], ["Hf", 0.5108, 0.1666, 0.6908], ["O", 0.5951, 0.3412, 0.8403], ["Hf", 0.9992, 0.6547, 0.9276], ["O", 0.701, 0.4646, 0.7255], ["O", 0.5859, 0.2775, 0.9095], ["O", 0.6492, 0.1442, 0.8484], ["O", 0.4156, 0.4684, 0.7058], ["O", 0.6552, 0.6304, 0.7536], ["O", 0.1443, 0.0978, 0.8968], ["O", 0.704, 0.8887, 0.6655], ["O", 0.9811, 0.4806, 0.6656], ["Hf", 0.4717, 0.9145, 0.75], ["Ga", 0.2995, 0.066, 0.7443], ["O", 0.8435, 0.6686, 0.6682], ["Hf", 0.1822, 0.0098, 0.9317], ["Ga", 0.0014, 0.1865, 0.9424], ["Hf", 0.2351, 0.6723, 0.858], ["O", 0.1891, 0.4818, 0.8592], ["O", 0.3734, 0.7228, 0.823], ["Ga", 0.7792, 0.2706, 0.7455], ["O", 0.162, 0.4945, 0.7118], ["N", 0.6342, 0.9159, 0.7216], ["Ga", 0.8311, 0.6255, 0.7515], ["O", 0.5898, 0.9966, 0.7911], ["O", 0.5033, 0.4781, 0.9621], ["Hf", 0.0881, 0.5786, 0.7415], ["O", 0.307, 0.147, 0.9598], ["O", 0.9206, 0.5296, 0.7682], ["N", 0.0341, 0.9127, 0.8372], ["O", 0.9745, 0.6741, 0.7194], ["Hf", 0.9448, 0.4541, 0.8087], ["O", 0.9768, 0.8203, 0.9096], ["O", 0.8222, 0.6473, 0.9573], ["Hf", 0.3822, 0.8449, 0.9205], ["Hf", 0.979, 0.9627, 0.8756], ["Hf", 0.8452, 0.0312, 0.6997], ["Ga", 0.5401, 0.8558, 0.6838], ["Hf", 0.7123, 0.3305, 0.8721], ["O", 0.3622, 0.0846, 0.8272], ["Hf", 0.6491, 0.4599, 0.9333], ["O", 0.4255, 0.6737, 0.6601], ["O", 0.0095, 0.1119, 0.7864], ["O", 0.8302, 0.1731, 0.9583], ["Hf", 0.7111, 0.0256, 0.8741], ["O", 0.8252, 0.5631, 0.8193], ["O", 0.1694, 0.0147, 0.7739], ["Ga", 0.2852, 0.6475, 0.7874], ["O", 0.409, 0.7792, 0.8818], ["O", 0.4213, 0.2389, 0.7226], ["N", 0.8833, 0.8927, 0.7262], ["O", 0.0953, 0.6646, 0.8245], ["Ga", 0.0177, 0.3476, 0.6878], ["O", 0.1624, 0.041, 0.7145], ["O", 0.797, 0.2227, 0.8969], ["Ga", 0.4985, 0.6288, 0.9439], ["O", 0.4664, 0.7311, 0.7689], ["O", 0.2474, 0.7562, 0.7601], ["Hf", 0.2412, 0.2508, 0.7023]]}, "structure_after_r2scan": {"lattice_angstrom": [[9.567, 5.524, 0.0], [-9.567, 5.524, 0.0], [0.0, 0.0, 44.875]], "sites_fractional": [["Ga", 0.0045, 0.5024, 0.6249], ["Ga", 0.167, 0.8355, 0.6262], ["Ga", 0.9981, 0.0006, 0.6261], ["Ga", 0.1697, 0.3353, 0.6256], ["Ga", 0.3451, 0.6702, 0.6234], ["Ga", 0.3324, 0.1681, 0.6271], ["Ga", 0.5018, 0.5041, 0.6195], ["Ga", 0.6742, 0.8436, 0.6257], ["Ga", 0.4995, 0.9995, 0.6254], ["Ga", 0.6701, 0.3354, 0.6248], ["Ga", 0.8382, 0.6707, 0.6265], ["Ga", 0.838, 0.1704, 0.6272], ["N", 0.1739, 0.6687, 0.6117], ["N", 0.3342, 0.0042, 0.611], ["N", 0.167, 0.1672, 0.612], ["N", 0.3341, 0.4985, 0.6093], ["N", 0.5072, 0.8388, 0.6096], ["N", 0.5022, 0.3359, 0.6114], ["N", 0.6707, 0.6718, 0.6123], ["N", 0.8382, 0.007, 0.6104], ["N", 0.67, 0.1688, 0.6118], ["N", 0.8358, 0.5034, 0.6112], ["N", 0.9999, 0.8352, 0.6108], ["N", 0.0038, 0.3354, 0.611], ["Ga", 0.1675, 0.6672, 0.5679], ["Ga", 0.3333, 0.0004, 0.5679], ["Ga", 0.1664, 0.1663, 0.5682], ["Ga", 0.3318, 0.4994, 0.5662], ["Ga", 0.5014, 0.8348, 0.567], ["Ga", 0.4998, 0.3318, 0.5672], ["Ga", 0.6691, 0.6693, 0.5674], ["Ga", 0.8346, 0.0018, 0.5676], ["Ga", 0.6675, 0.1662, 0.5681], ["Ga", 0.8338, 0.5008, 0.5677], ["Ga", 0.0003, 0.8341, 0.5678], ["Ga", 1.0, 0.333, 0.5678], ["N", 0.0, 0.5, 0.5531], ["N", 0.1667, 0.8333, 0.5531], ["N", 0.0, 0.0, 0.5531], ["N", 0.1667, 0.3333, 0.5531], ["N", 0.3333, 0.6667, 0.5531], ["N", 0.3333, 0.1667, 0.5531], ["N", 0.5, 0.5, 0.5531], ["N", 0.6667, 0.8333, 0.5531], ["N", 0.5, 0.0, 0.5531], ["N", 0.6667, 0.3333, 0.5531], ["N", 0.8333, 0.6667, 0.5531], ["N", 0.8333, 0.1667, 0.5531], ["Ga", 0.0, 0.5, 0.5095], ["Ga", 0.1667, 0.8333, 0.5095], ["Ga", 0.0, 0.0, 0.5095], ["Ga", 0.1667, 0.3333, 0.5095], ["Ga", 0.3333, 0.6667, 0.5095], ["Ga", 0.3333, 0.1667, 0.5095], ["Ga", 0.5, 0.5, 0.5095], ["Ga", 0.6667, 0.8333, 0.5095], ["Ga", 0.5, 0.0, 0.5095], ["Ga", 0.6667, 0.3333, 0.5095], ["Ga", 0.8333, 0.6667, 0.5095], ["Ga", 0.8333, 0.1667, 0.5095], ["N", 0.1667, 0.6667, 0.4952], ["N", 0.3333, 1.0, 0.4952], ["N", 0.1667, 0.1667, 0.4952], ["N", 0.3333, 0.5, 0.4952], ["N", 0.5, 0.8333, 0.4952], ["N", 0.5, 0.3333, 0.4952], ["N", 0.6667, 0.6667, 0.4952], ["N", 0.8333, 1.0, 0.4952], ["N", 0.6667, 0.1667, 0.4952], ["N", 0.8333, 0.5, 0.4952], ["N", 0.0, 0.8333, 0.4952], ["N", 1.0, 0.3333, 0.4952], ["Ga", 0.1667, 0.6667, 0.4516], ["Ga", 0.3333, 1.0, 0.4516], ["Ga", 0.1667, 0.1667, 0.4516], ["Ga", 0.3333, 0.5, 0.4516], ["Ga", 0.5, 0.8333, 0.4516], ["Ga", 0.5, 0.3333, 0.4516], ["Ga", 0.6667, 0.6667, 0.4516], ["Ga", 0.8333, 1.0, 0.4516], ["Ga", 0.6667, 0.1667, 0.4516], ["Ga", 0.8333, 0.5, 0.4516], ["Ga", 0.0, 0.8333, 0.4516], ["Ga", 1.0, 0.3333, 0.4516], ["N", 0.0, 0.5, 0.4373], ["N", 0.1667, 0.8333, 0.4373], ["N", 0.0, 0.0, 0.4373], ["N", 0.1667, 0.3333, 0.4373], ["N", 0.3333, 0.6667, 0.4373], ["N", 0.3333, 0.1667, 0.4373], ["N", 0.5, 0.5, 0.4373], ["N", 0.6667, 0.8333, 0.4373], ["N", 0.5, 0.0, 0.4373], ["N", 0.6667, 0.3333, 0.4373], ["N", 0.8333, 0.6667, 0.4373], ["N", 0.8333, 0.1667, 0.4373], ["Ga", 0.0, 0.5, 0.3937], ["Ga", 0.1667, 0.8333, 0.3937], ["Ga", 0.0, 0.0, 0.3937], ["Ga", 0.1667, 0.3333, 0.3937], ["Ga", 0.3333, 0.6667, 0.3937], ["Ga", 0.3333, 0.1667, 0.3937], ["Ga", 0.5, 0.5, 0.3937], ["Ga", 0.6667, 0.8333, 0.3937], ["Ga", 0.5, 0.0, 0.3937], ["Ga", 0.6667, 0.3333, 0.3937], ["Ga", 0.8333, 0.6667, 0.3937], ["Ga", 0.8333, 0.1667, 0.3937], ["N", 0.1667, 0.6667, 0.3795], ["N", 0.3333, 1.0, 0.3795], ["N", 0.1667, 0.1667, 0.3795], ["N", 0.3333, 0.5, 0.3795], ["N", 0.5, 0.8333, 0.3795], ["N", 0.5, 0.3333, 0.3795], ["N", 0.6667, 0.6667, 0.3795], ["N", 0.8333, 1.0, 0.3795], ["N", 0.6667, 0.1667, 0.3795], ["N", 0.8333, 0.5, 0.3795], ["N", 0.0, 0.8333, 0.3795], ["N", 1.0, 0.3333, 0.3795], ["H", 0.3333, 1.0, 0.3567], ["H", 0.1667, 0.1667, 0.3567], ["H", 0.3333, 0.5, 0.3567], ["H", 0.5, 0.8333, 0.3567], ["H", 0.6667, 0.6667, 0.3567], ["H", 0.6667, 0.1667, 0.3567], ["H", 0.8333, 0.5, 0.3567], ["H", 0.0, 0.8333, 0.3567], ["H", 1.0, 0.3333, 0.3567], ["Ga", 0.9993, 0.4985, 0.9991], ["Ga", 0.1607, 0.8302, 0.9985], ["Ga", 0.9963, 0.0017, 0.9968], ["Ga", 0.1655, 0.332, 0.0031], ["Ga", 0.3326, 0.6637, 0.9964], ["Ga", 0.3286, 0.1629, 0.9994], ["Ga", 0.497, 0.4915, 0.0028], ["Ga", 0.6629, 0.8298, 0.0016], ["Ga", 0.4942, 0.9968, 1.0], ["Ga", 0.6654, 0.3304, 0.0031], ["Ga", 0.8302, 0.6629, 1.0], ["Ga", 0.83, 0.1652, 0.0005], ["N", 0.1678, 0.6659, 0.0126], ["N", 0.3272, 0.9948, 0.0139], ["N", 0.162, 0.1628, 0.0146], ["N", 0.3334, 0.5012, 0.0146], ["N", 0.4948, 0.8291, 0.0135], ["N", 0.496, 0.3255, 0.0156], ["N", 0.665, 0.6626, 0.015], ["N", 0.83, 0.9984, 0.0139], ["N", 0.6631, 0.1616, 0.0149], ["N", 0.8348, 0.5001, 0.0144], ["N", 0.9952, 0.8334, 0.0129], ["N", 0.9954, 0.3325, 0.0149], ["Ga", 0.1677, 0.6671, 0.0568], ["Ga", 0.3323, 0.9992, 0.0573], ["Ga", 0.1658, 0.1651, 0.0577], ["Ga", 0.3334, 0.5013, 0.058], ["Ga", 0.4985, 0.8323, 0.0573], ["Ga", 0.4987, 0.3316, 0.0585], ["Ga", 0.6673, 0.6664, 0.0582], ["Ga", 0.8339, 0.0001, 0.0575], ["Ga", 0.6662, 0.1652, 0.0582], ["Ga", 0.8346, 0.5009, 0.058], ["Ga", 0.9997, 0.8342, 0.0569], ["Ga", 0.9988, 0.3335, 0.0581], ["N", 0.0, 0.5, 0.0721], ["N", 0.1667, 0.8333, 0.0721], ["N", 0.0, 0.0, 0.0721], ["N", 0.1667, 0.3333, 0.0721], ["N", 0.3333, 0.6667, 0.0721], ["N", 0.3333, 0.1667, 0.0721], ["N", 0.5, 0.5, 0.0721], ["N", 0.6667, 0.8333, 0.0721], ["N", 0.5, 0.0, 0.0721], ["N", 0.6667, 0.3333, 0.0721], ["N", 0.8333, 0.6667, 0.0721], ["N", 0.8333, 0.1667, 0.0721], ["Ga", 0.0, 0.5, 0.1157], ["Ga", 0.1667, 0.8333, 0.1157], ["Ga", 0.0, 0.0, 0.1157], ["Ga", 0.1667, 0.3333, 0.1157], ["Ga", 0.3333, 0.6667, 0.1157], ["Ga", 0.3333, 0.1667, 0.1157], ["Ga", 0.5, 0.5, 0.1157], ["Ga", 0.6667, 0.8333, 0.1157], ["Ga", 0.5, 0.0, 0.1157], ["Ga", 0.6667, 0.3333, 0.1157], ["Ga", 0.8333, 0.6667, 0.1157], ["Ga", 0.8333, 0.1667, 0.1157], ["N", 0.1667, 0.6667, 0.13], ["N", 0.3333, 1.0, 0.13], ["N", 0.1667, 0.1667, 0.13], ["N", 0.3333, 0.5, 0.13], ["N", 0.5, 0.8333, 0.13], ["N", 0.5, 0.3333, 0.13], ["N", 0.6667, 0.6667, 0.13], ["N", 0.8333, 1.0, 0.13], ["N", 0.6667, 0.1667, 0.13], ["N", 0.8333, 0.5, 0.13], ["N", 0.0, 0.8333, 0.13], ["N", 1.0, 0.3333, 0.13], ["Ga", 0.1667, 0.6667, 0.1736], ["Ga", 0.3333, 1.0, 0.1736], ["Ga", 0.1667, 0.1667, 0.1736], ["Ga", 0.3333, 0.5, 0.1736], ["Ga", 0.5, 0.8333, 0.1736], ["Ga", 0.5, 0.3333, 0.1736], ["Ga", 0.6667, 0.6667, 0.1736], ["Ga", 0.8333, 1.0, 0.1736], ["Ga", 0.6667, 0.1667, 0.1736], ["Ga", 0.8333, 0.5, 0.1736], ["Ga", 0.0, 0.8333, 0.1736], ["Ga", 1.0, 0.3333, 0.1736], ["N", 0.0, 0.5, 0.1879], ["N", 0.1667, 0.8333, 0.1879], ["N", 0.0, 0.0, 0.1879], ["N", 0.1667, 0.3333, 0.1879], ["N", 0.3333, 0.6667, 0.1879], ["N", 0.3333, 0.1667, 0.1879], ["N", 0.5, 0.5, 0.1879], ["N", 0.6667, 0.8333, 0.1879], ["N", 0.5, 0.0, 0.1879], ["N", 0.6667, 0.3333, 0.1879], ["N", 0.8333, 0.6667, 0.1879], ["N", 0.8333, 0.1667, 0.1879], ["Ga", 0.0, 0.5, 0.2315], ["Ga", 0.1667, 0.8333, 0.2315], ["Ga", 0.0, 0.0, 0.2315], ["Ga", 0.1667, 0.3333, 0.2315], ["Ga", 0.3333, 0.6667, 0.2315], ["Ga", 0.3333, 0.1667, 0.2315], ["Ga", 0.5, 0.5, 0.2315], ["Ga", 0.6667, 0.8333, 0.2315], ["Ga", 0.5, 0.0, 0.2315], ["Ga", 0.6667, 0.3333, 0.2315], ["Ga", 0.8333, 0.6667, 0.2315], ["Ga", 0.8333, 0.1667, 0.2315], ["N", 0.1667, 0.6667, 0.2458], ["N", 0.3333, 1.0, 0.2458], ["N", 0.1667, 0.1667, 0.2458], ["N", 0.3333, 0.5, 0.2458], ["N", 0.5, 0.8333, 0.2458], ["N", 0.5, 0.3333, 0.2458], ["N", 0.6667, 0.6667, 0.2458], ["N", 0.8333, 1.0, 0.2458], ["N", 0.6667, 0.1667, 0.2458], ["N", 0.8333, 0.5, 0.2458], ["N", 0.0, 0.8333, 0.2458], ["N", 1.0, 0.3333, 0.2458], ["H", 0.3333, 1.0, 0.2685], ["H", 0.1667, 0.1667, 0.2685], ["H", 0.3333, 0.5, 0.2685], ["H", 0.5, 0.8333, 0.2685], ["H", 0.6667, 0.6667, 0.2685], ["H", 0.6667, 0.1667, 0.2685], ["H", 0.8333, 0.5, 0.2685], ["H", 0.0, 0.8333, 0.2685], ["H", 1.0, 0.3333, 0.2685], ["Hf", 0.8147, 0.097, 0.7936], ["O", 0.7148, 0.9393, 0.8354], ["O", 0.5003, 0.0041, 0.959], ["O", 0.2788, 0.3189, 0.7508], ["Ga", 0.6322, 0.4859, 0.8151], ["Hf", 0.5435, 0.1617, 0.8073], ["O", 0.9289, 0.1127, 0.868], ["O", 0.3015, 0.9533, 0.9096], ["Hf", 0.1954, 0.0848, 0.8155], ["O", 0.8385, 0.1399, 0.7499], ["O", 0.783, 0.895, 0.8967], ["O", 0.9072, 0.426, 0.8563], ["O", 0.3491, 0.1944, 0.6678], ["O", 0.6312, 0.1683, 0.7218], ["Ga", 0.1599, 0.3099, 0.7824], ["O", 0.5465, 0.3571, 0.7838], ["O", 0.1902, 0.3608, 0.6666], ["O", 0.5872, 0.6179, 0.821], ["N", 0.1456, 0.8256, 0.6671], ["Hf", 0.8081, 0.8159, 0.9334], ["O", 0.0205, 0.5189, 0.9572], ["O", 0.1325, 0.82, 0.9571], ["O", 0.3643, 0.9735, 0.7186], ["O", 0.9476, 0.2701, 0.8213], ["O", 0.651, 0.7983, 0.9606], ["O", 0.7601, 0.2725, 0.788], ["O", 0.934, 0.7717, 0.7777], ["Ga", 0.9756, 0.7426, 0.8167], ["N", 0.483, 0.982, 0.6672], ["Ga", 0.3016, 0.8551, 0.6857], ["Hf", 0.0041, 0.3189, 0.8677], ["O", 0.0647, 0.3346, 0.9127], ["O", 0.0386, 0.2008, 0.7092], ["N", 0.34, 0.6503, 0.9508], ["Hf", 0.6621, 0.1638, 0.9354], ["O", 0.4403, 0.0705, 0.7691], ["O", 0.9764, 0.9843, 0.6672], ["Ga", 0.1609, 0.4871, 0.9392], ["O", 0.2378, 0.2785, 0.8158], ["O", 0.1515, 0.6555, 0.904], ["O", 0.8172, 0.5126, 0.9067], ["O", 0.6243, 0.6223, 0.9166], ["O", 0.7541, 0.8863, 0.7813], ["Hf", 0.0122, 0.8583, 0.6935], ["Ga", 0.6931, 0.8049, 0.7433], ["Ga", 0.3324, 0.5654, 0.6937], ["O", 0.5891, 0.9848, 0.911], ["N", 0.1262, 0.4689, 0.7799], ["Ga", 0.9769, 0.95, 0.7635], ["O", 0.6645, 0.335, 0.6669], ["O", 0.3602, 0.7463, 0.7077], ["O", 0.1498, 0.3373, 0.9629], ["N", 0.9795, 0.0077, 0.9535], ["O", 0.864, 0.1836, 0.6683], ["O", 0.6759, 0.3306, 0.9623], ["Hf", 0.5811, 0.7819, 0.8095], ["O", 0.9082, 0.3935, 0.7181], ["Hf", 0.502, 0.4228, 0.7449], ["Hf", 0.83, 0.4971, 0.6902], ["Hf", 0.5098, 0.1638, 0.6909], ["O", 0.594, 0.3378, 0.84], ["Hf", 0.9983, 0.6533, 0.9275], ["O", 0.701, 0.4607, 0.7255], ["O", 0.5843, 0.2754, 0.9095], ["O", 0.647, 0.1406, 0.8486], ["O", 0.4162, 0.4657, 0.7056], ["O", 0.655, 0.6263, 0.7535], ["O", 0.144, 0.0963, 0.8965], ["O", 0.7036, 0.8879, 0.6656], ["O", 0.9798, 0.4771, 0.6654], ["Hf", 0.4699, 0.9101, 0.7506], ["Ga", 0.3006, 0.0642, 0.7445], ["O", 0.8433, 0.6651, 0.668], ["Hf", 0.1822, 0.009, 0.9314], ["Ga", 0.0029, 0.1881, 0.9421], ["Hf", 0.2358, 0.6709, 0.858], ["O", 0.1879, 0.4802, 0.859], ["O", 0.3738, 0.7198, 0.8235], ["Ga", 0.7796, 0.2682, 0.7454], ["O", 0.1614, 0.4913, 0.7116], ["N", 0.6309, 0.9106, 0.722], ["Ga", 0.8314, 0.6211, 0.7519], ["O", 0.5893, 0.9924, 0.7911], ["O", 0.5024, 0.4779, 0.962], ["Hf", 0.0909, 0.5772, 0.7415], ["O", 0.3077, 0.147, 0.9595], ["O", 0.9214, 0.5252, 0.7678], ["N", 0.032, 0.91, 0.8372], ["O", 0.9759, 0.6718, 0.7194], ["Hf", 0.9446, 0.4508, 0.8085], ["O", 0.977, 0.8189, 0.9095], ["O", 0.822, 0.6466, 0.9572], ["Hf", 0.3843, 0.8444, 0.9209], ["Hf", 0.9779, 0.9611, 0.8755], ["Hf", 0.8434, 0.0303, 0.7008], ["Ga", 0.5396, 0.8534, 0.6843], ["Hf", 0.7093, 0.3263, 0.8719], ["O", 0.3613, 0.0791, 0.8266], ["Hf", 0.6475, 0.4575, 0.9331], ["O", 0.424, 0.6703, 0.6603], ["O", 0.0087, 0.1089, 0.7858], ["O", 0.8309, 0.1739, 0.9582], ["Hf", 0.7098, 0.0228, 0.8739], ["O", 0.8245, 0.5595, 0.8185], ["O", 0.1701, 0.0121, 0.774], ["Ga", 0.2865, 0.6438, 0.7878], ["O", 0.4101, 0.7819, 0.8817], ["O", 0.4218, 0.2365, 0.7226], ["N", 0.8822, 0.8894, 0.726], ["O", 0.0944, 0.6617, 0.825], ["Ga", 0.0173, 0.3447, 0.688], ["O", 0.164, 0.0395, 0.7144], ["O", 0.7946, 0.2201, 0.8969], ["Ga", 0.4987, 0.6287, 0.9436], ["O", 0.4671, 0.7269, 0.7693], ["O", 0.2489, 0.754, 0.7608], ["Hf", 0.2405, 0.2491, 0.7026]]}, "definitions": "The barrier for holes is the channel's valence edge less the insulator's, and that for electrons is the insulator's conduction edge less the channel's. By our own rule, the glass's valence edge passes over one filled level for every 20 anions, which in oxides usually puts it 0.2 to 0.7 eV under the highest, and with nitrogen can put it further. Its conduction edge passes over up to as many empty levels that are spread over fewer than ten atoms.", "run_times": ["r²SCAN and HSE06 on the channel's crystal (4 atoms): 11 s on 16 vCPUs (Intel Xeon).", "melt, quench and vibrations of the glass with PET-MAD, 6 runs (109 atoms): 2,004 to 2,450 s each on 4 vCPUs (AMD EPYC).", "r²SCAN relaxation of the glass in the DFT code, 6 runs (109 atoms): 331 to 1,352 s each on 16 vCPUs (Intel Xeon).", "levels of the glass in the DFT code, once with HSE06 and twice with dielectric-dependent PBE0, 6 runs (109 atoms): 667 to 1,414 s each on 16 vCPUs (Intel Xeon).", "melt and quench of the insulator on the channel with PET-MAD, 10 runs (285 atoms): 552 to 1,284 s each on 16 vCPUs (AMD EPYC, Intel Xeon).", "r²SCAN relaxation of the stack in the DFT code, 10 runs (375 atoms): 332 to 1,032 s each on 16 vCPUs (AMD EPYC, Intel Xeon)."]}